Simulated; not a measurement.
{"material": "amorphous SiO₂/largely crystalline HfO₂ with an oxide layer of 75% La and 25% Tc", "family": "dipole layers between amorphous silica and largely crystalline hafnia", "design": {"dopant": "La", "codopant": "Tc", "share": 25}, "added_cations_1e14_per_cm2": {"La": 5.44, "Tc": 1.81}, "method": "Learned potentials made this structure. NEP89 quenched the two films, and PET-MAD relaxed them, and then, with every mass set to 25 u, melted the middle of the stack at 5000 K, held it at 3200 K for 4.5 ps, cooled it to 1400 K in 9 ps and then to 100 K, and relaxed it. r²SCAN at 500 eV (PAW, Γ point, dipole correction) then relaxed it for up to 12 steps, towards 0.12 eV/Å. Atoms tagged 0 stayed where the potentials put them, and those tagged 2 moved as one body. The undoped stacks' and crystalline oxides' values were calculated beforehand in the DFT code, with the same PAW files. A threshold shift is the vacuum step of a blank, which is the same stack with a layer of HfO₂, less this stack's. In trials with Tc alone, no chain of bonds joined the silica to the hafnia in 8 of 11 cells. The shift of such a cell is that of two separate faces with the oxide between them, and not of a bonded gate stack.", "check_against_measurements": "This method missed its check: for six elements, differences between mean shifts were 0.32 V off, where 0.25 was allowed and predicting no change gives 0.44. That supports a large change's direction, and not its size. The other quantities are unchecked. No measured shift was compared for Tc.", "limits": "There is no silicon channel, gate metal or fixed charge, and the layer was put at the interface by hand. The potentials have no explicit long-range electrostatics. PET-MAD's energies favour large dipoles more than r²SCAN's do, so it probably exaggerates differences between layers. The slab's free faces can set its gap. The melt's height is fixed by an assumed volume for each oxide, which the added thickness mostly repeats.", "note": "This is one small glass. Its step scatters from glass to glass by 0.6 to 1.2 V, depending on the layer, so only the mean of many is a prediction. A state's shares are as the DFT code divides it among the atoms, and another division would give other shares.", "zero_of_the_shifts": "The blank only adds HfO₂ to HfO₂, which should shift nothing, yet its vacuum step lies 0.26 ± 0.05 V from that of the stack with no layer, for an unknown cause. So the zero of these shifts is unsure by about that much, and those from the blank were mostly more negative than the measured ones.", "threshold_shift_of_all_cells_V": {"mean": -0.511, "standard_error": 0.071, "cells": 113, "mean_from_the_stack_with_no_layer": -0.247}, "r2SCAN": {"vacuum_step_hafnia_less_silica_eV": -2.803, "slab_gap_eV": 1.233, "highest_filled_state_shares": {"O": 0.93, "Si": 0.03, "Hf": 0.0, "Tc": 0.0, "La": 0.03}, "lowest_empty_state_shares": {"O": 0.47, "Si": 0.0, "Hf": 0.01, "Tc": 0.5, "La": 0.02}, "threshold_shift_V": 1.185, "largest_force_left_eV_per_angstrom": 0.082, "dopants": {"La": {"effective_coordination_number": 4.91, "oxygen_bond_angstrom": 2.419, "share_of_its_oxygens_on_Si": 0.29, "share_of_its_oxygens_on_Hf": 0.61}, "Tc": {"effective_coordination_number": 4.26, "oxygen_bond_angstrom": 1.776, "share_of_its_oxygens_on_Si": 0.0, "share_of_its_oxygens_on_Hf": 0.22}}, "Si_O_Si_bridges": 44, "oxygens_on_one_Si": 8, "O_O_bonds": 0}, "structure_from_the_learned_potentials": {"cell_angstrom": [10.5, 10.5, 30.0], "elements": "O O O O Si O Si O O O O O Si O O Si Si Si O Si Si O O O Si O Si O O Si O O O Si O O O O O Si Si O O Si O O O O O Si Si O O O O O O Si Si O Si O O O Si Si O O Si O O Si O O Hf Hf O O O O O O O O O Hf Hf O Hf O Hf Hf Hf Hf O O Hf O Hf O O O O O O O O Hf Hf O Hf Hf Hf O O O Hf O O O O O O Hf O Hf O O O O O O Hf Hf O O O Hf O O O O Hf Hf O O O O O O Tc O La O O O La La La O La Tc O La O O O O", "tags": "101100001101111010111001000011101101111100010001011101000000111001010010112112121122211212111222212212111212222211222221211211111212212111122212111111111111111111111111", "positions_angstrom": [[3.146, 7.749, 10.331], [8.443, 6.073, 7.745], [3.169, 4.081, 12.419], [5.74, 8.149, 13.881], [9.724, 2.888, 8.227], [2.887, 0.908, 7.931], [4.263, 3.494, 6.899], [10.034, 6.24, 5.735], [0.88, 9.105, 10.001], [5.417, 10.274, 11.913], [4.219, 4.968, 6.232], [9.125, 5.966, 10.621], [3.506, 1.836, 9.192], [4.987, 5.85, 10.248], [0.783, 3.776, 11.758], [7.697, 0.242, 5.756], [3.956, 0.035, 12.539], [8.454, 5.959, 6.112], [7.286, 1.391, 11.022], [2.204, 3.916, 11.063], [4.507, 3.198, 12.75], [3.634, 6.554, 8.094], [2.22, 6.694, 5.93], [9.775, 1.305, 12.139], [1.938, 1.7, 6.845], [7.77, 4.581, 5.522], [6.352, 8.117, 6.016], [4.83, 7.526, 5.872], [7.208, 4.61, 9.52], [6.065, 0.449, 10.592], [8.588, 3.544, 11.651], [3.028, 2.708, 6.143], [8.917, 8.826, 8.933], [8.695, 5.304, 9.176], [8.655, 2.882, 7.039], [9.281, 1.989, 9.513], [0.355, 6.559, 15.094], [1.5, 7.985, 12.37], [2.528, 2.434, 10.361], [8.796, 2.021, 11.091], [7.491, 9.409, 8.399], [9.236, 10.458, 5.313], [0.541, 7.594, 7.83], [2.048, 8.704, 11.06], [6.641, 9.567, 5.284], [3.904, 3.24, 8.491], [10.012, 4.357, 8.861], [6.621, 9.76, 9.681], [6.643, 8.289, 7.599], [3.544, 6.324, 9.689], [9.849, 5.298, 14.869], [6.124, 0.164, 14.844], [7.672, 0.173, 7.39], [6.983, 5.548, 11.973], [0.144, 10.117, 7.598], [0.609, 8.67, 5.429], [5.844, 3.1, 6.728], [0.024, 8.908, 8.678], [0.727, 7.261, 6.23], [7.322, 1.73, 5.204], [8.563, 5.128, 11.942], [2.775, 10.122, 11.49], [2.454, 5.178, 10.078], [1.306, 0.767, 5.673], [0.179, 10.134, 5.967], [6.132, 4.846, 10.769], [0.671, 2.4, 7.646], [8.849, 5.651, 16.149], [3.73, 6.478, 6.496], [7.495, 7.1, 5.47], [4.828, 1.135, 9.781], [7.357, 3.101, 6.111], [1.988, 4.785, 20.321], [0.09, 3.874, 15.169], [7.365, 7.14, 24.368], [6.966, 3.797, 20.776], [2.402, 2.501, 15.557], [8.513, 1.89, 24.796], [9.273, 10.255, 18.806], [8.839, 3.642, 22.983], [10.076, 1.79, 21.137], [6.736, 8.452, 16.37], [3.263, 5.387, 24.793], [0.865, 3.638, 22.79], [0.826, 8.89, 24.748], [7.663, 8.946, 18.11], [3.054, 0.501, 20.818], [8.514, 8.888, 24.796], [0.245, 3.534, 20.344], [6.114, 3.642, 22.783], [6.103, 0.14, 20.361], [3.728, 3.624, 20.004], [5.418, 7.155, 20.5], [7.366, 3.64, 24.369], [3.269, 8.894, 24.792], [6.073, 8.892, 24.737], [4.705, 8.892, 23.262], [5.701, 3.804, 19.318], [9.957, 8.891, 23.274], [3.268, 1.891, 24.792], [4.152, 7.804, 15.908], [3.584, 3.64, 22.975], [1.688, 9.769, 20.073], [10.116, 5.524, 21.169], [4.262, 0.197, 19.331], [3.589, 7.141, 22.983], [3.261, 3.429, 18.067], [4.704, 1.892, 23.262], [7.368, 0.139, 24.369], [0.824, 1.892, 24.75], [9.956, 1.891, 23.275], [2.118, 3.639, 24.373], [10.364, 10.425, 20.387], [9.369, 8.859, 16.702], [8.838, 7.144, 22.977], [6.068, 5.391, 24.74], [2.118, 7.14, 24.373], [6.115, 7.139, 22.781], [0.867, 7.143, 22.789], [0.249, 2.842, 18.441], [3.588, 0.143, 22.976], [6.689, 0.16, 18.388], [7.26, 1.753, 20.517], [2.123, 0.14, 24.374], [9.523, 0.992, 16.248], [10.428, 6.899, 17.194], [0.807, 10.096, 14.846], [3.314, 7.279, 19.966], [4.657, 1.895, 21.169], [0.821, 5.395, 24.741], [8.726, 3.818, 19.772], [8.511, 5.393, 24.792], [4.702, 5.39, 23.264], [8.867, 7.043, 20.398], [6.072, 1.893, 24.736], [2.161, 2.216, 20.452], [4.667, 5.284, 21.148], [1.488, 3.518, 16.998], [6.766, 3.365, 16.87], [8.841, 0.14, 22.983], [0.867, 0.139, 22.793], [6.116, 0.14, 22.783], [1.617, 6.693, 20.706], [9.952, 5.394, 23.268], [5.678, 7.359, 18.551], [7.269, 8.709, 20.197], [9.801, 8.733, 21.219], [1.333, 8.33, 16.819], [1.198, 5.417, 17.374], [9.2, 5.426, 13.396], [5.45, 9.113, 15.234], [4.811, 9.054, 21.205], [0.876, 2.277, 13.409], [5.126, 3.435, 14.196], [5.456, 3.504, 11.434], [0.333, 7.187, 19.324], [8.218, 2.114, 18.121], [4.658, 2.092, 16.007], [2.197, 7.878, 14.447], [3.732, 9.71, 13.907], [3.394, 8.771, 17.981], [0.143, 10.177, 16.436], [1.321, 0.316, 17.49], [6.717, 5.548, 17.139], [7.229, 5.917, 20.677], [3.846, 1.652, 12.819], [4.35, 10.222, 16.449], [8.509, 7.005, 18.393]]}, "structure_after_r2SCAN": {"cell_angstrom": [10.5, 10.5, 30.0], "elements": "O O O O Si O Si O O O O O Si O O Si Si Si O Si Si O O O Si O Si O O Si O O O Si O O O O O Si Si O O Si O O O O O Si Si O O O O O O Si Si O Si O O O Si Si O O Si O O Si O O Hf Hf O O O O O O O O O Hf Hf O Hf O Hf Hf Hf Hf O O Hf O Hf O O O O O O O O Hf Hf O Hf Hf Hf O O O Hf O O O O O O Hf O Hf O O O O O O Hf Hf O O O Hf O O O O Hf Hf O O O O O O Tc O La O O O La La La O La Tc O La O O O O", "tags": "101100001101111010111001000011101101111100010001011101000000111001010010112112121122211212111222212212111212222211222221211211111212212111122212111111111111111111111111", "positions_angstrom": [[3.18, 7.806, 10.296], [8.443, 6.073, 7.745], [3.115, 4.066, 12.367], [5.824, 8.134, 13.673], [9.724, 2.888, 8.227], [2.887, 0.908, 7.931], [4.263, 3.494, 6.899], [10.034, 6.24, 5.735], [0.877, 9.143, 9.991], [5.408, 10.26, 11.862], [4.219, 4.968, 6.232], [9.075, 5.976, 10.58], [3.494, 1.839, 9.178], [4.963, 5.865, 10.249], [0.735, 3.805, 11.678], [7.697, 0.242, 5.756], [3.959, 0.037, 12.478], [8.454, 5.959, 6.112], [7.253, 1.4, 10.996], [2.16, 3.944, 10.997], [4.475, 3.217, 12.689], [3.634, 6.554, 8.094], [2.22, 6.694, 5.93], [9.748, 1.271, 12.078], [1.938, 1.7, 6.845], [7.77, 4.581, 5.522], [6.352, 8.117, 6.016], [4.83, 7.526, 5.872], [7.183, 4.594, 9.482], [6.054, 0.448, 10.555], [8.565, 3.523, 11.586], [3.028, 2.708, 6.143], [8.917, 8.826, 8.944], [8.677, 5.291, 9.146], [8.655, 2.882, 7.039], [9.27, 1.965, 9.484], [0.396, 6.532, 14.843], [1.528, 7.978, 12.295], [2.504, 2.448, 10.34], [8.768, 2.0, 11.042], [7.491, 9.409, 8.399], [9.236, 10.458, 5.313], [0.541, 7.594, 7.83], [2.06, 8.742, 11.009], [6.641, 9.567, 5.284], [3.904, 3.24, 8.491], [10.012, 4.357, 8.861], [6.611, 9.751, 9.671], [6.643, 8.289, 7.599], [3.539, 6.358, 9.673], [9.882, 5.272, 14.704], [6.227, 0.172, 14.577], [7.672, 0.173, 7.39], [6.935, 5.502, 11.94], [0.144, 10.117, 7.598], [0.609, 8.67, 5.429], [5.844, 3.1, 6.728], [0.024, 8.908, 8.678], [0.727, 7.261, 6.23], [7.322, 1.73, 5.204], [8.514, 5.102, 11.86], [2.743, 10.174, 11.461], [2.428, 5.233, 10.066], [1.306, 0.767, 5.673], [0.179, 10.134, 5.967], [6.096, 4.829, 10.715], [0.671, 2.4, 7.646], [8.924, 5.644, 16.001], [3.73, 6.478, 6.496], [7.495, 7.1, 5.47], [4.806, 1.134, 9.772], [7.357, 3.101, 6.111], [1.98, 4.78, 20.022], [0.11, 3.846, 15.004], [7.328, 7.15, 24.043], [6.99, 3.798, 20.48], [2.446, 2.511, 15.344], [8.476, 1.9, 24.471], [9.416, 10.397, 18.481], [8.802, 3.651, 22.658], [10.07, 1.83, 20.84], [6.821, 8.5, 16.164], [3.225, 5.396, 24.468], [0.828, 3.647, 22.465], [0.789, 8.899, 24.424], [7.899, 9.142, 17.751], [3.127, 0.446, 20.454], [8.477, 8.898, 24.471], [0.244, 3.554, 20.041], [6.076, 3.652, 22.458], [6.153, 0.176, 19.971], [3.729, 3.597, 19.727], [5.364, 7.118, 20.181], [7.328, 3.65, 24.044], [3.231, 8.903, 24.467], [6.035, 8.901, 24.412], [4.667, 8.902, 22.938], [5.688, 3.698, 19.094], [9.919, 8.9, 22.949], [3.23, 1.9, 24.467], [4.317, 7.655, 15.696], [3.547, 3.65, 22.65], [1.701, 9.758, 19.77], [10.094, 5.549, 20.85], [4.315, 0.202, 18.937], [3.552, 7.151, 22.658], [3.298, 3.442, 17.796], [4.667, 1.902, 22.937], [7.331, 0.149, 24.044], [0.786, 1.902, 24.426], [9.919, 1.901, 22.95], [2.081, 3.649, 24.048], [10.416, 10.472, 20.118], [9.522, 8.884, 16.369], [8.8, 7.153, 22.653], [6.03, 5.401, 24.415], [2.081, 7.15, 24.048], [6.078, 7.149, 22.456], [0.83, 7.153, 22.464], [0.282, 2.899, 18.136], [3.55, 0.153, 22.651], [6.811, 0.305, 18.019], [7.298, 1.763, 20.25], [2.085, 0.15, 24.049], [9.719, 0.964, 15.955], [10.443, 6.93, 16.913], [1.014, 10.126, 14.488], [3.264, 7.305, 19.731], [4.657, 1.862, 20.858], [0.783, 5.404, 24.416], [8.742, 3.855, 19.462], [8.473, 5.403, 24.467], [4.664, 5.4, 22.94], [8.829, 7.071, 20.043], [6.035, 1.903, 24.411], [2.178, 2.164, 20.14], [4.627, 5.287, 20.845], [1.535, 3.589, 16.729], [6.73, 3.506, 16.589], [8.803, 0.15, 22.658], [0.829, 0.149, 22.468], [6.078, 0.149, 22.458], [1.577, 6.68, 20.409], [9.915, 5.403, 22.943], [5.494, 7.058, 18.26], [7.232, 8.776, 19.749], [9.748, 8.772, 20.881], [1.405, 8.364, 16.46], [1.329, 5.514, 17.08], [9.134, 5.401, 13.305], [5.534, 9.147, 14.995], [4.784, 9.098, 20.863], [0.916, 2.204, 13.237], [5.077, 3.554, 14.124], [5.405, 3.487, 11.365], [0.332, 7.2, 19.005], [8.261, 2.291, 17.731], [4.673, 2.091, 15.878], [2.401, 7.61, 14.229], [3.779, 9.636, 13.807], [3.444, 8.67, 17.691], [0.375, 10.173, 16.07], [1.546, 0.317, 17.126], [6.542, 5.756, 16.566], [7.212, 5.941, 20.37], [3.878, 1.646, 12.822], [4.44, 10.157, 16.219], [8.511, 7.148, 18.07]]}, "run_times": ["melt and quench of 2 cells with the learned potential PET-MAD, 64 runs (168 atoms): 2,134 to 11,784 s each on 4 vCPUs (AMD EPYC, Intel Xeon).", "r²SCAN relaxation, 128 runs (168 atoms): 155 to 1,141 s each on 16 vCPUs (AMD EPYC, Intel Xeon).", "HSE06 single point, 4 runs (168 atoms): 984 to 2,833 s each on 16 vCPUs (AMD EPYC, Intel Xeon)."]}